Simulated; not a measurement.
{"material": "amorphous Mg₅₂Al₃₅Si₁₃ oxide", "family": "silicate, aluminate and oxynitride glasses", "design": {"Al": 35, "Mg": 52, "Sr": 0, "La": 0, "Y": 0, "Sc": 0, "Ta": 0, "Ti": 0, "nitrogen": 0}, "nominal_atomic_percent": {"Mg": 22.56, "Al": 15.18, "Si": 5.64, "O": 56.62}, "method": "A learned potential (a NEP fitted to r²SCAN) cooled 16 melts of about 400 atoms from 3538 K at 7 K/ps in LAMMPS. Anions were kept from pairing in the melts, and any percentage of N in the name is of the anions. The densities and neighbours are the potential's, at 300 K, over the 16 that stayed amorphous. The mean coordination counts the anions around a cation, which lie within 2.4 Å of Al, 2.7 Å of Mg and 2.1 Å of Si. The neighbours are counted in the same way. The rest are means over small cells, which the potential quenched faster. r²SCAN in the DFT code relaxed the atoms without spin, in a cell whose volume the potential had set, and HSE06 was run on the result. A gap lies between a cell's highest filled and lowest empty levels at Γ, so tail and defect states count. The formation energy is from the elements' crystals and O₂ and N₂ molecules, with no correction. The quench is many orders of magnitude faster than any real melt's, and the glass has no hydrogen or pores, so a deposited film may be denser or lighter. This composition may crystallise or unmix when it is really melted.", "check_against_measurements": {"summary": "This method's density was compared with 56 measurements on bulk silicate, aluminate and oxynitride glasses, of which 23 were new after the potential's last refit. It was 4% low on average and 11% low at worst, in the only glass with Ta, and a change between two glasses was off by 3.7% (root mean square). Only one glass had Ti, and every one with nitrogen also had Mg, Sr, Sc, Y or La. The number density is the same quantity over the known mean mass, so it has the same errors. No deposited film was compared, and nor was any gap, formation energy or coordination number.", "properties": {"density": {"bar": "met", "least_change_taken_as_resolved": "8%"}, "number density": {"bar": "met", "least_change_taken_as_resolved": "8%"}}}, "density_g_per_cm3": {"mean": 2.839, "standard_error": 0.008}, "atoms_per_nm3": {"mean": 84.545, "standard_error": 0.252}, "mean_coordination": {"mean": 4.499, "standard_error": 0.012}, "formation_energy_ev_per_atom": {"mean": -2.955, "standard_error": 0.008}, "r2scan_gap_ev": {"mean": 3.736, "standard_error": 0.136}, "hse06_gap_ev": {"mean": 4.787, "standard_error": 0.138}, "each_glass_density_g_per_cm3": [2.833, 2.88, 2.805, 2.796, 2.88, 2.775, 2.877, 2.826, 2.817, 2.858, 2.837, 2.838, 2.799, 2.878, 2.854, 2.869], "neighbours": {"Al": {"O": {"number": 4.181, "distance_angstrom": 1.794}}, "Mg": {"O": {"number": 4.837, "distance_angstrom": 2.091}}, "Si": {"O": {"number": 4.006, "distance_angstrom": 1.638}}}, "small_cells": {"asked": 6, "relaxed": 6, "with_hse06": 6, "whose_relaxation_ended_early": 0, "with_crystalline_order": 0}, "run_times": ["a learned potential's quench at 7 K/ps in LAMMPS, 4 melts to a run, 4 runs (399 to 403 atoms): 3,732 to 5,650 s each on 4 vCPUs (AMD EPYC, Intel Xeon).", "a learned potential's quench of 6 small cells in LAMMPS (81 atoms): 307 s on 4 vCPUs (Intel Xeon).", "r²SCAN relaxation, 6 runs (78 to 81 atoms): 10 to 44 s each on 16 vCPUs (AMD EPYC, Intel Xeon).", "r²SCAN single point, 6 runs (78 to 81 atoms): 6 to 17 s each on 16 vCPUs (AMD EPYC, Intel Xeon).", "HSE06 single point, 6 runs (78 to 81 atoms): 13 to 25 s each on 16 vCPUs (AMD EPYC, Intel Xeon)."]}